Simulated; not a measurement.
{"formula": "SrTcO3", "space_group": "Imma", "property": "refractive index and optical absorption", "method": {"name": "r²SCAN by independent particles, moved to HSE06's gap, without excitons, local fields, phonons or spin–orbit coupling", "program": "dft", "known_error": "We have no test on magnets, and in our tests on 54 other crystals with direct gaps over 1.2 eV, it missed the refractive index measured below the gap by 3% on average."}, "notes": ["In a magnet one shift for all transitions is crude, and those within an ion's own shell, which colour many such crystals, are missing.", "The onsets share the error of HSE06's gap. In our one test on a magnet of a 4d or 5d metal HSE06's gap was about 2 eV wider than the measured one, and in 44 magnetic insulators of 3d metals it missed by 0.7 eV on average.", "Coordinates of k are in the reciprocal axes of the conventional cell.", "The remaining notes are on the crystal's structure and ground state.", "r²SCAN can choose the wrong magnetic order, or give one to a crystal that really has none."], "caution": "The crystal's structure or ground state is in some doubt; see the notes after the results.", "values": {"refractive_index_at_long_wavelengths": 2.5, "electronic_permittivity": 6.27, "refractive_index_at_589_nm": 2.73, "refractive_index_at_589_nm_by_polarisation": {"along a": 2.72, "along b": 2.72, "along c": 2.74}, "birefringence_at_long_wavelengths": 0.017, "birefringence_at_589_nm": 0.018, "abbe_number": null, "onset_of_direct_absorption_at_1_per_μm_eV": 2.95, "onset_above_band_gap_eV": 0.32, "onset_of_direct_absorption_at_10_per_μm_eV": 3.25, "direct_absorption_at_589_nm_per_μm": 0, "efficiency_of_an_ideal_solar_cell_0.5_μm_thick_by_direct_absorption_percent": 5.1}, "structure": {"cell": {"a": 5.577, "b": 7.88, "c": 5.632}, "sites": [["Sr", "4e", 0, 0.25, 0.497], ["Tc", "4a", 0, 0, 0], ["O", "4e", 0, 0.25, 0.9459], ["O", "8g", 0.25, 0.0284, 0.25]], "relaxed_in": "r²SCAN", "starting_structure": "a calculated one from the Materials Project"}, "ground_state": {"method": "r²SCAN", "program": "dft", "energy_above_hull_meV_per_atom": 0, "magnetic_order": "antiferromagnetic"}, "notes_on_the_results": {"notes": ["Every transition is moved up by 1.27 eV, which makes the least direct gap 2.67 eV, as in HSE06. The band gap in HSE06 is 2.63 eV, and without phonons nothing is absorbed between the two.", "The transition across r²SCAN's least direct gap, at the zone-boundary point k = (0.5, 0, 0.5), is forbidden or nearly so: its Kane energy 2|p|²/m is under 0.01 eV. The first transition at that point whose mean Kane energy is 1 eV or more lies 2.82 eV higher.", "The polarisations' onsets lie close together: their spread, from where one reaches 1 per μm to where all do, is 0.08 eV.", "Up to 10 eV, the mean ε₂, smoothed by 0.1 eV, has peaks of 18 at 3.5 eV, 6.7 at 5.7 eV and 5.0 at 7.8 eV.", "The mean index rises by 0.2428 from 656 to 486 nm, for an Abbe number of 7.1, which doesn't count, since the crystal absorbs at or near those wavelengths.", "Sunlight (AM1.5G) offers 4.7 mA/cm² above the band gap of 2.63 eV, of which a film 500 nm thick on a mirror, with no reflection at its front, absorbs 2.4. With only the radiative loss of a perfect absorber with that gap, a film's efficiency would be 5.1%.", "The remaining notes are on the crystal's structure and ground state.", "Without a U, the gap in r²SCAN of a compound with moments on an open d shell can be several times too narrow."]}, "run_times": {"this_property": ["HSE06 single point with band energies (10 atoms, 4×4×4 k-mesh, bands at 4 k-points, spin-polarised): 21 s on 16 vCPUs (AMD EPYC).", "r²SCAN single point with independent-particle optics (10 atoms, 300 k-points, 150-point k-mesh for the optics, 92 bands, k·p interpolation between the k-points, spin-polarised): 34 s on 16 vCPUs (AMD EPYC).", "r²SCAN single point with independent-particle optics (10 atoms, 300 k-points, 1 k-point for the optics, 34 empty bands, spin-polarised): 32 s on 16 vCPUs (AMD EPYC).", "Together these used 23 vCPU-minutes."]}}